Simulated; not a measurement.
{"series": "Al on Ga in β-Ga₂O₃", "what_changes": "the dopant's concentration, and with it the shape of its ordered array", "about": "These values are gathered from the members' own records, and the series may have further members that aren't given here. A pair of members is compared in the methods that have both. The methods disagree on it if two put it in opposite orders, each by more than any stated margin, and it's otherwise too close to tell if one is within that margin. Signs are counted likewise. A percentage is null where the mean size is within the margin. Agreement between methods doesn't show that they're right.", "quantities": [{"quantity": "free electrons for each dopant, with holes negative", "methods_and_checks": ["Plane-wave PAW calculations in VASP 6.6.1 (our patched build) of ordered supercells with the undoped lattice, on r²SCAN's structures (with rVV10 in a layered host), with no spin–orbit coupling. Our own script unfolds their bands onto the host's."], "members": [{"member": "1.67% of the Ga sites (6.3×10²⁰ cm⁻³)", "note": "It takes the site Ga 4i, beside 6 O. Another site or form lies close, and the other methods might prefer it.", "r²SCAN": 0.0, "TASK": 0.0, "LAK": 0.0}, {"member": "2.5% of the Ga sites (9.5×10²⁰ cm⁻³)", "note": "It takes the site Ga 4i, beside 6 O. Another site or form lies close, and the other methods might prefer it.", "HSE06": 0.0, "r²SCAN": 0.0, "TASK": 0.0, "LAK": 0.0}, {"member": "4.17% of the Ga sites (1.6×10²¹ cm⁻³)", "note": "It takes the site Ga 4i, beside 6 O. Another site or form lies close, and the other methods might prefer it.", "HSE06": 0.0, "r²SCAN": 0.0, "TASK": 0.0, "LAK": 0.0}, {"member": "8.33% of the Ga sites (3.2×10²¹ cm⁻³)", "note": "It takes the site Ga 4i, beside 6 O. Another site or form lies close, and the other methods might prefer it.", "HSE06": 0.0, "r²SCAN": 0.0, "TASK": 0.0, "LAK": 0.0}], "agreement": {"margin": 0.15, "all methods": {"on_each_member's_sign": {"agree": 0, "disagree": 0, "too_close_to_tell": 4}, "on_each_pair's_order": {"agree": 0, "disagree": 0, "too_close_to_tell": 6}}, "TASK against r²SCAN": {"on_each_member's_sign": {"agree": 0, "disagree": 0, "too_close_to_tell": 4}, "on_each_pair's_order": {"agree": 0, "disagree": 0, "too_close_to_tell": 6}, "mean_difference": 0.0, "mean_absolute_difference_as_percent_of_the_mean_size": null, "mean_absolute_difference_in_changes_between_members_as_percent_of_their_mean_size": null}, "LAK against r²SCAN": {"on_each_member's_sign": {"agree": 0, "disagree": 0, "too_close_to_tell": 4}, "on_each_pair's_order": {"agree": 0, "disagree": 0, "too_close_to_tell": 6}, "mean_difference": 0.0, "mean_absolute_difference_as_percent_of_the_mean_size": null, "mean_absolute_difference_in_changes_between_members_as_percent_of_their_mean_size": null}, "HSE06 against r²SCAN": {"on_each_member's_sign": {"agree": 0, "disagree": 0, "too_close_to_tell": 3}, "on_each_pair's_order": {"agree": 0, "disagree": 0, "too_close_to_tell": 3}, "mean_difference": 0.0, "mean_absolute_difference_as_percent_of_the_mean_size": null, "mean_absolute_difference_in_changes_between_members_as_percent_of_their_mean_size": null}}}, {"quantity": "the gap between the cell's own filled and empty bands, at the undoped lattice, in eV", "methods_and_checks": ["Plane-wave PAW calculations in VASP 6.6.1 (our patched build) of ordered supercells with the undoped lattice, on r²SCAN's structures (with rVV10 in a layered host), with no spin–orbit coupling. Our own script unfolds their bands onto the host's. It's over the k-points that were run, and counts the dopant's own bands. It's negative where they overlap, and isn't given where the carriers are clearly free or a band is partly filled. "], "members": [{"member": "1.67% of the Ga sites (6.3×10²⁰ cm⁻³)", "note": "It takes the site Ga 4i, beside 6 O. Another site or form lies close, and the other methods might prefer it.", "r²SCAN": 2.972, "TASK": 4.068, "LAK": 3.25}, {"member": "2.5% of the Ga sites (9.5×10²⁰ cm⁻³)", "note": "It takes the site Ga 4i, beside 6 O. Another site or form lies close, and the other methods might prefer it.", "HSE06": 4.161, "r²SCAN": 2.976, "TASK": 4.073, "LAK": 3.254}, {"member": "4.17% of the Ga sites (1.6×10²¹ cm⁻³)", "note": "It takes the site Ga 4i, beside 6 O. Another site or form lies close, and the other methods might prefer it.", "HSE06": 4.169, "r²SCAN": 2.987, "TASK": 4.085, "LAK": 3.261}, {"member": "8.33% of the Ga sites (3.2×10²¹ cm⁻³)", "note": "It takes the site Ga 4i, beside 6 O. Another site or form lies close, and the other methods might prefer it.", "HSE06": 4.2, "r²SCAN": 3.02, "TASK": 4.125, "LAK": 3.29}], "agreement": {"margin": 0.01, "all methods": {"on_each_member's_sign": {"agree": 4, "disagree": 0}, "on_each_pair's_order": {"agree": 4, "disagree": 0, "too_close_to_tell": 2}}, "TASK against r²SCAN": {"on_each_member's_sign": {"agree": 4, "disagree": 0}, "on_each_pair's_order": {"agree": 5, "disagree": 0, "too_close_to_tell": 1}, "mean_difference": 1.1, "mean_absolute_difference_as_percent_of_the_mean_size": 36.8, "mean_absolute_difference_in_changes_between_members_as_percent_of_their_mean_size": 18.1}, "LAK against r²SCAN": {"on_each_member's_sign": {"agree": 4, "disagree": 0}, "on_each_pair's_order": {"agree": 4, "disagree": 0, "too_close_to_tell": 2}, "mean_difference": 0.275, "mean_absolute_difference_as_percent_of_the_mean_size": 9.2, "mean_absolute_difference_in_changes_between_members_as_percent_of_their_mean_size": 18.1}, "HSE06 against r²SCAN": {"on_each_member's_sign": {"agree": 3, "disagree": 0}, "on_each_pair's_order": {"agree": 2, "disagree": 0, "too_close_to_tell": 1}, "mean_difference": 1.18, "mean_absolute_difference_as_percent_of_the_mean_size": 39.5, "mean_absolute_difference_in_changes_between_members_as_percent_of_their_mean_size": 11.4}}}, {"quantity": "the change in the gap between the host's band edges, at the undoped lattice, in eV", "methods_and_checks": ["Plane-wave PAW calculations in VASP 6.6.1 (our patched build) of ordered supercells with the undoped lattice, on r²SCAN's structures (with rVV10 in a layered host), with no spin–orbit coupling. Our own script unfolds their bands onto the host's. None of these functionals has the carriers' dynamical screening, which narrows a real doped crystal's gap, and only the hybrid has part of their exchange. The gap's narrowing by carriers missed our check: for Si in β-Ga₂O₃ and Zn in GaAs, HSE06 gave only about 12% of that inferred from measurements, and the meta-GGAs about 5%. For 11 isovalent dopants in tetrahedral hosts and In₂O₃, HSE06's change of gap, with the lattice free, always had the measured sign, and a median error of 0.02 eV, or 18% (15 to 34% in the meta-GGAs). It missed our check on the differences between one host's dopants. The array's shape matters. For 147 dopants in two shapes of cell, scaled to one concentration, r²SCAN's change of gap differed by a median of 0.012 eV (28% of it), and for one in ten by over 0.04 eV, or more than its own size. The edges are the host's own, at a point 0.70 Å⁻¹ from Γ and at Γ, and each is the mean of any states that the dopant splits, at one k-point of the cell. Its own states, a split-off one or another valley may lie further into the gap."], "members": [{"member": "1.67% of the Ga sites (6.3×10²⁰ cm⁻³)", "note": "It takes the site Ga 4i, beside 6 O. Another site or form lies close, and the other methods might prefer it.", "r²SCAN": 0.01, "TASK": 0.01, "LAK": 0.008}, {"member": "2.5% of the Ga sites (9.5×10²⁰ cm⁻³)", "note": "It takes the site Ga 4i, beside 6 O. Another site or form lies close, and the other methods might prefer it.", "HSE06": 0.014, "r²SCAN": 0.015, "TASK": 0.017, "LAK": 0.012}, {"member": "4.17% of the Ga sites (1.6×10²¹ cm⁻³)", "note": "It takes the site Ga 4i, beside 6 O. Another site or form lies close, and the other methods might prefer it.", "HSE06": 0.023, "r²SCAN": 0.026, "TASK": 0.031, "LAK": 0.022}, {"member": "8.33% of the Ga sites (3.2×10²¹ cm⁻³)", "note": "It takes the site Ga 4i, beside 6 O. Another site or form lies close, and the other methods might prefer it.", "HSE06": 0.049, "r²SCAN": 0.055, "TASK": 0.064, "LAK": 0.044}], "agreement": {"margin": 0.01, "all methods": {"on_each_member's_sign": {"agree": 3, "disagree": 0, "too_close_to_tell": 1}, "on_each_pair's_order": {"agree": 4, "disagree": 0, "too_close_to_tell": 2}}, "TASK against r²SCAN": {"on_each_member's_sign": {"agree": 3, "disagree": 0, "too_close_to_tell": 1}, "on_each_pair's_order": {"agree": 5, "disagree": 0, "too_close_to_tell": 1}, "mean_difference": 0.004, "mean_absolute_difference_as_percent_of_the_mean_size": 15.1, "mean_absolute_difference_in_changes_between_members_as_percent_of_their_mean_size": 20.5}, "LAK against r²SCAN": {"on_each_member's_sign": {"agree": 3, "disagree": 0, "too_close_to_tell": 1}, "on_each_pair's_order": {"agree": 4, "disagree": 0, "too_close_to_tell": 2}, "mean_difference": -0.005, "mean_absolute_difference_as_percent_of_the_mean_size": 18.9, "mean_absolute_difference_in_changes_between_members_as_percent_of_their_mean_size": 19.2}, "HSE06 against r²SCAN": {"on_each_member's_sign": {"agree": 3, "disagree": 0}, "on_each_pair's_order": {"agree": 2, "disagree": 0, "too_close_to_tell": 1}, "mean_difference": -0.00333, "mean_absolute_difference_as_percent_of_the_mean_size": 10.4, "mean_absolute_difference_in_changes_between_members_as_percent_of_their_mean_size": 12.5}}}, {"quantity": "the change in the gap once the lattice is free, in eV", "methods_and_checks": ["Plane-wave PAW calculations in VASP 6.6.1 (our patched build) of ordered supercells with the undoped lattice, on r²SCAN's structures (with rVV10 in a layered host), with no spin–orbit coupling. Our own script unfolds their bands onto the host's. None of these functionals has the carriers' dynamical screening, which narrows a real doped crystal's gap, and only the hybrid has part of their exchange. The gap's narrowing by carriers missed our check: for Si in β-Ga₂O₃ and Zn in GaAs, HSE06 gave only about 12% of that inferred from measurements, and the meta-GGAs about 5%. For 11 isovalent dopants in tetrahedral hosts and In₂O₃, HSE06's change of gap, with the lattice free, always had the measured sign, and a median error of 0.02 eV, or 18% (15 to 34% in the meta-GGAs). It missed our check on the differences between one host's dopants. The array's shape matters. For 147 dopants in two shapes of cell, scaled to one concentration, r²SCAN's change of gap differed by a median of 0.012 eV (28% of it), and for one in ten by over 0.04 eV, or more than its own size. The edges are the host's own, at a point 0.70 Å⁻¹ from Γ and at Γ, and each is the mean of any states that the dopant splits, at one k-point of the cell. Its own states, a split-off one or another valley may lie further into the gap. To that is added the undoped host's change of gap, in r²SCAN, under the strain that would free the doped cell."], "members": [{"member": "1.67% of the Ga sites (6.3×10²⁰ cm⁻³)", "note": "It takes the site Ga 4i, beside 6 O. Another site or form lies close, and the other methods might prefer it.", "r²SCAN": 0.028, "TASK": 0.028, "LAK": 0.026}, {"member": "2.5% of the Ga sites (9.5×10²⁰ cm⁻³)", "note": "It takes the site Ga 4i, beside 6 O. Another site or form lies close, and the other methods might prefer it.", "HSE06": 0.041, "r²SCAN": 0.042, "TASK": 0.044, "LAK": 0.039}, {"member": "4.17% of the Ga sites (1.6×10²¹ cm⁻³)", "note": "It takes the site Ga 4i, beside 6 O. Another site or form lies close, and the other methods might prefer it.", "HSE06": 0.068, "r²SCAN": 0.071, "TASK": 0.076, "LAK": 0.067}, {"member": "8.33% of the Ga sites (3.2×10²¹ cm⁻³)", "note": "It takes the site Ga 4i, beside 6 O. Another site or form lies close, and the other methods might prefer it.", "HSE06": 0.138, "r²SCAN": 0.144, "TASK": 0.154, "LAK": 0.134}], "agreement": {"margin": 0.01, "all methods": {"on_each_member's_sign": {"agree": 4, "disagree": 0}, "on_each_pair's_order": {"agree": 6, "disagree": 0}}, "TASK against r²SCAN": {"on_each_member's_sign": {"agree": 4, "disagree": 0}, "on_each_pair's_order": {"agree": 6, "disagree": 0}, "mean_difference": 0.00425, "mean_absolute_difference_as_percent_of_the_mean_size": 6.0, "mean_absolute_difference_in_changes_between_members_as_percent_of_their_mean_size": 8.8}, "LAK against r²SCAN": {"on_each_member's_sign": {"agree": 4, "disagree": 0}, "on_each_pair's_order": {"agree": 6, "disagree": 0}, "mean_difference": -0.00475, "mean_absolute_difference_as_percent_of_the_mean_size": 6.7, "mean_absolute_difference_in_changes_between_members_as_percent_of_their_mean_size": 6.6}, "HSE06 against r²SCAN": {"on_each_member's_sign": {"agree": 3, "disagree": 0}, "on_each_pair's_order": {"agree": 3, "disagree": 0}, "mean_difference": -0.00333, "mean_absolute_difference_as_percent_of_the_mean_size": 3.9, "mean_absolute_difference_in_changes_between_members_as_percent_of_their_mean_size": 4.9}}}, {"quantity": "the lattice's mean linear strain over the dopants' density, in Å³", "methods_and_checks": ["r²SCAN in VASP 6.6.1 (our patched build): the stress of an ordered supercell, relaxed at the undoped lattice, over the host's stiffness. Against measured lattices, for 17 dopants in Si, Ge, diamond, GaAs, GaSb and two oxides, the median error in the strain over the dopants' density was 0.25 Å³, or 9%, with every sign right, which passed our check. In those oxides, Nb's in SrTiO₃ was 1% too large, and Sn's in In₂O₃ 37% too small. It has no layered host."], "members": [{"member": "1.67% of the Ga sites (6.3×10²⁰ cm⁻³)", "note": "It takes the site Ga 4i, beside 6 O. Another site or form lies close, and the other methods might prefer it.", "r²SCAN": -1.2}, {"member": "2.5% of the Ga sites (9.5×10²⁰ cm⁻³)", "note": "It takes the site Ga 4i, beside 6 O. Another site or form lies close, and the other methods might prefer it.", "r²SCAN": -1.21}, {"member": "4.17% of the Ga sites (1.6×10²¹ cm⁻³)", "note": "It takes the site Ga 4i, beside 6 O. Another site or form lies close, and the other methods might prefer it.", "r²SCAN": -1.2}, {"member": "8.33% of the Ga sites (3.2×10²¹ cm⁻³)", "note": "It takes the site Ga 4i, beside 6 O. Another site or form lies close, and the other methods might prefer it.", "r²SCAN": -1.2}]}]}